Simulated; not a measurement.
{"material": "amorphous InGaZnO₄", "defect": "interstitial Na", "method": "These results are calculated by density functional theory, in the hybrid HSE06 unless a key names another functional. The film is modelled by 6 periodic cells, with no surface, which were chosen from 8 for a low energy and a wide gap. First the learned potential PET-MAD-S 1.6 quenched them from the melt at about 60 K/ps, with springs to keep hot anions from pairing. r²SCAN then aged each by keeping whichever of over 100 local disturbances lowered it, and r²SCAN+rVV10 relaxed it to zero stress. Plain r²SCAN then relaxed its atoms once more. Each site is a random hollow of a cell. The film only relaxes about the defect, and isn't melted or annealed with it, so an impurity that was there during growth may be bonded otherwise. The search can move the defect by a bond or more, and to another place at each charge. Our plane-wave PAW DFT code relaxed each charge at fixed volume and spin, first in r²SCAN (500 eV) from distorted starts and from the neighbouring charges' structures, and then in HSE06 (450 eV) from the best of those, at the k-point (¼, ¼, ¼), with Γ too for the band edges. Spin–orbit coupling and zero-point motion are left out. Charged cells have Kumagai and Oba's correction, and vertical levels that of Gake et al., both in our own code, with the film's dielectric constants from perturbation theory in r²SCAN, at Γ in one to three of its cells.", "known_error": "In our tests, mostly on vacancies, H and main-group guests in oxides and nitrides, a site's thermodynamic level in HSE06 moved by 0.05 eV in VASP at the same structures (root mean square), by 0.2 in a cell four times as large, and by 0.2 with 60% more starts, which moved a mean of six sites by 0.1. Most hardly moved, and a few by 1 eV or more. Those starts moved HSE06's vertical levels by 0.4 eV, and formation energies in both HSE06 and r²SCAN by 0.2, apart from two sites in Si₃N₄. Where we compared them, HSE06's gaps of such cells lay from about 1.5 eV under measured ones (SiO₂ and AlN) to about 1 over (Nb₂O₅), so whether a level near an edge is in a real film's gap isn't settled.", "check_against_measurements": "In HSE06, eleven vertical levels in amorphous oxides were 0.9 eV from measured absorption, photoemission and detrapping energies (root mean square), which misses our bar of 0.6, though an absorption also has the attraction that these leave out. The error in a change was 1.2 eV, against 2.1 for predicting none. HSE06's thermodynamic levels in two silicate glasses failed against redox potentials in melts: under 80% of pairs were in order, and changes were worse than predicting none. A melt compensates each charge and these cells don't, and the errors follow the defect's charge, by about 1 eV for each unit.", "definitions": "A level is the Fermi level at which two relaxed charges are equal in energy, whatever barrier lies between them. A vertical level keeps the atoms of its first charge, and has no attraction between electron and hole. Each method's edges are its own highest filled and lowest empty levels of the same cell with nothing added. They can be tail states, and they and the film's own traps can lie on the miscoordinated atoms that a fast quench leaves. U is the level at which a charge gains an electron less that at which it loses one. It is given only at sites where every carrier is on or beside the defect, and the spin on the Na changes in both steps with no bond between anions made or broken, so its mean needn't be the difference of the mean levels. A carrier counts as spread if under about half of it lies in a sphere of 15 atoms' volume. So small a cell can't hold a shallow, hydrogen-like state. A state with no unpaired electron is spin-restricted. Each method has its own state of each charge, which is the lowest that it found, except that one with a spread carrier has to be 0.7 eV lower to count, and one with a carrier trapped elsewhere 0.5 eV. Charges that weren't tried can be lower, as the film itself can trap further carriers. A bond is any contact within 0.45 Å of the covalent radii's sum that no third atom bridges at over 80°. Formation energies have the Fermi level at the method's own valence edge, and exchange atoms with bcc Na. They leave out what the glass itself gained, where undoing the defect shows a gain. If the Na held all the change, its formal valence would be the charge.", "charges_tried": ["+1", "0"], "sites": 6, "levels": [{"charges": "+1/0", "above_valence_edge_in_hse06_ev": null, "below_conduction_edge_in_hse06_ev": null, "above_valence_edge_by_site_in_hse06_ev": [null, null, null, null, null, null], "notes_on_hse06": ["At all 6 sites there is no value, as a carrier is spread over the cell at charge 0."]}], "states_in_hse06": [{"charge": "+1", "sites_where_it_is_the_lowest_of_the_charges_tried_somewhere_in_the_gap": 6, "sites_by_unpaired_electrons": {"0": 6}, "bonds_of_the_added_Na": {"O": {"mean_number": 5.2, "mean_length_angstrom": 2.38}, "Zn": {"mean_number": 0.2, "mean_length_angstrom": 2.89}}, "formation_energy_in_r2scan_ev": {"mean": -3.15, "standard_deviation": 0.44, "sites": 6}}, {"charge": "0", "sites_by_where_its_carriers_lie": {"some spread over the cell": 6}, "sites_where_it_is_the_lowest_of_the_charges_tried_somewhere_in_the_gap": 0}], "film": {"cells": 6, "atoms_in_a_cell": {"Ga": 15, "In": 15, "O": 60, "Zn": 15}, "atoms_of_all_its_cells_by_number_of_bonds_in_r2scan": {"Ga": {"4": 48, "5": 37, "6": 5}, "In": {"5": 43, "6": 47}, "O": {"2": 1, "3": 147, "4": 210, "5": 2}, "Zn": {"3": 1, "4": 60, "5": 28, "6": 1}}, "density_in_r2scan_rvv10_g_per_cm3": 6.09, "static_dielectric_constant_in_r2scan": 12.78, "electronic_dielectric_constant_in_r2scan": 4.14, "gap_in_hse06_ev": 2.69, "gap_in_r2scan_ev": 1.5, "cells_found_to_trap_one_hole_stably_with_nothing_added_in_hse06": "6 of 6", "level_of_that_hole_above_valence_edge_in_hse06_ev": {"mean": 0.62, "standard_deviation": 0.11, "sites": 6}, "cells_found_to_trap_one_electron_stably_with_nothing_added_in_hse06": "0 of 6"}, "run_times": ["a batch of r²SCAN relaxations in our DFT code, 37 runs (105 to 106 atoms): 16 to 730 s each on 16 vCPUs (AMD EPYC).", "a batch of r²SCAN single points in our DFT code, 6 runs (105 atoms): 10 to 14 s each on 16 vCPUs (AMD EPYC).", "a batch of HSE06 relaxations in our DFT code, 24 runs (105 to 106 atoms): 69 to 837 s each on 16 vCPUs (AMD EPYC).", "a batch of HSE06 single points in our DFT code, 6 runs (105 atoms): 35 to 43 s each on 16 vCPUs (AMD EPYC)."]}